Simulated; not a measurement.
{"formula": "LiMg2AlS4", "space_group": "Pmn2_1", "property": "relaxed structure and formation energy", "method": {"name": "r²SCAN", "program": "dft", "known_error": "On compounds other than oxides and halides in our tests, it missed measured formation enthalpies by 0.06 eV per atom and volumes by 1.6% on average. Its competing phases and elements may have used any of our builds. Put on one zero, their energies agreed within 0.13 meV per atom in nine of ten, but about one magnetic run in fifty ended in another state."}, "notes": ["A learned potential took the relaxation's first steps, and DFT finished it. No distortion of lower symmetry was looked for, except any that an order of spins or orbitals brings, so the crystal may be unstable against one.", "The hull is built from a list of measured and predicted phases of these elements, in the same method. Most of those were relaxed by a learned potential and then loosely by DFT, which in a few left the potential's cell as it was.", "A label such as S1 counts that element's sites, in the structure's order.", "The formation energy is relative to bcc Li, hcp Mg, fcc Al and orthorhombic S₈.", "Our list of phases has no other structure of this formula, so none was compared.", "The gap in r²SCAN is typically 20 to 30% too narrow, by our tests."], "structure": {"cell": {"a": 7.98, "b": 6.744, "c": 6.345}, "sites": [["Li", "2a", 0, 0.16, 0], ["Mg", "4b", 0.2475, 0.3267, 0.4965], ["Al", "2a", 0, 0.8269, 0.4952], ["S", "2a", 0, 0.143, 0.6131], ["S", "2a", 0, 0.8237, 0.1392], ["S", "4b", 0.2354, 0.6744, 0.6094]], "relaxed_in": "r²SCAN", "before_relaxation": {"source": "a calculated one from the Alexandria database", "space_group": "Pmn2_1", "cell": {"a": 8.04, "b": 6.781, "c": 6.369}, "sites": [["Li", "2a", 0, 0.1601, 0], ["Mg", "4b", 0.2477, 0.3263, 0.4963], ["Al", "2a", 0, 0.8261, 0.4952], ["S", "2a", 0, 0.1428, 0.6126], ["S", "2a", 0, 0.824, 0.1382], ["S", "4b", 0.236, 0.6747, 0.608]]}}, "values": {"formation_energy_eV_per_atom": -1.565, "energy_above_hull_meV_per_atom": 11, "cohesive_energy_eV_per_atom": 4.12, "band_gap_eV": 4.54, "gap_is_direct": true, "least_direct_gap_eV": 4.54, "density_g_per_cm3": 2.05, "volume_Å3_per_atom": 21.34, "magnetic_order": "none", "dimensions_of_bonding": 3, "is_polar": true, "nearest_neighbours_Å": {"Al–S": 2.26, "Li–S": 2.43, "Mg–S": 2.43}, "neighbours": {"Li": "4 S (1 at 2.43, 1 at 2.46 and 2 at 2.49 Å) [LiS₄ tetrahedron, angles 107 to 116°]", "Mg": "4 S (1 at 2.43, 2 at 2.45 and 1 at 2.46 Å) [MgS₄ tetrahedron]", "Al": "4 S at 2.26 Å [AlS₄ tetrahedron]", "S1": "1 Al at 2.26 Å, 2 Mg at 2.45 Å and 1 Li at 2.46 Å", "S2": "1 Al at 2.26 Å, 2 Mg at 2.43 Å and 1 Li at 2.43 Å", "S3": "1 Al at 2.26 Å, 2 Mg at 2.45 and 2.46 Å and 1 Li at 2.49 Å"}, "shortest_distances_of_other_pairs_Å": {"Li–Mg": 3.85, "Li–Al": 3.86, "Mg–Al": 3.89, "Mg–Mg": 3.94}, "lowest_mixture_of_other_formulas": [{"formula": "MgS", "space_group": "Fm-3m", "share_of_atoms": 0.5, "formation_energy_eV_per_atom": -1.677, "structure_is_from": "the Materials Project"}, {"formula": "LiAlS2", "space_group": "Pna2_1", "share_of_atoms": 0.5, "formation_energy_eV_per_atom": -1.475, "structure_is_from": "the Materials Project"}], "energy_above_that_mixture_meV_per_atom": 11}, "notes_on_the_results": {"notes": ["Through its 4 S, Li shares corners with 8 Mg and 4 Al. Through its 4 S, Mg shares corners with 4 Li, 4 Mg (Mg–S–Mg 107 to 112°) and 4 Al. Through its 4 S, Al shares corners with 4 Li and 8 Mg.", "No moments survive from a start with parallel spins.", "The band gap is direct, at Γ."]}, "run_times": {"relaxation_and_ground_state": ["The learned potential PET-MAD, first guess at the structure, which DFT may not use (16 atoms): 14 s on 4 vCPUs (AMD EPYC).", "r²SCAN single point, 2 runs (16 atoms): 11 s (120 k-points) and 14 s (36 k-points, spin-polarised) on 4 vCPUs (AMD EPYC).", "r²SCAN relaxation (16 atoms, 36 k-points, 4 steps): 8 s on 4 vCPUs (AMD EPYC).", "r²SCAN single point with band energies (16 atoms, 36 k-points, bands at 55 k-points): 12 s on 16 vCPUs (Intel Xeon).", "r²SCAN single point with band energies (16 atoms, 36 k-points, bands at 4 k-points): 7 s on 4 vCPUs (AMD EPYC).", "Together these used 6.8 vCPU-minutes."]}}